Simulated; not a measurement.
{"material": "amorphous Hf₅₀Ba₂₄Si₁₈La₈ oxynitride with 42% N", "nominal_atomic_percent": {"Ba": 9.91, "Hf": 20.65, "La": 3.3, "N": 24.66, "O": 34.05, "Si": 7.43}, "how_its_cells_were_made": "The learned potential PET-MAD-S 1.6 cooled 6 melts of about 100 atoms (starting temperature 4300 to 4500 K) at 95 to 99 K/ps, with its pressure corrected to DFT's, to 45% of their starting temperature, and then to 300 K in a few ps. VASP, in r²SCAN+rVV10 without spin, then relaxed each glass's atoms and volume at 0 K. Springs kept the hot anions from pairing. So fast a quench leaves more disorder than a real glass has, and the composition may really crystallise or unmix.", "cell": "Number 4 of 6. One cell's values scatter about the glass's.", "atoms_in_the_cell": {"Ba": 10, "Hf": 21, "La": 3, "N": 25, "O": 35, "Si": 8}, "structure": {"method": "A learned potential's quench, last relaxed in r²SCAN+rVV10 by our DFT code.", "cubic_cell_side_angstrom": 11.696, "positions_angstrom": {"Ba": [[9.61, 7.44, 4.5], [5.79, 10.32, 5.61], [0.93, 1.48, 4.83], [2.06, 3.49, 0.67], [11.08, 1.77, 9.59], [9.51, 3.7, 1.46], [1.42, 9.41, 4.31], [5.03, 0.58, 9.68], [10.23, 4.18, 6.73], [3.94, 10.57, 1.6]], "Hf": [[5.57, 3.68, 1.65], [10.23, 7.31, 8.29], [3.99, 6.89, 2.79], [11.49, 9.97, 1.51], [10.13, 7.58, 0.64], [2.43, 10.5, 7.2], [7.86, 1.42, 6.57], [1.17, 7.04, 1.59], [5.41, 8.32, 8.71], [9.42, 11.57, 3.95], [1.91, 3.91, 8.12], [6.99, 4.17, 4.4], [6.98, 6.37, 2.23], [8.53, 11.59, 0.18], [10.32, 10.72, 6.66], [0.42, 6.12, 10.52], [5.52, 4.6, 7.93], [10.83, 9.77, 10.17], [4.34, 6.32, 11.16], [6.51, 8.68, 11.6], [8.07, 10.06, 8.84]], "La": [[3.42, 4.77, 5.08], [2.36, 8.85, 10.24], [7.89, 5.82, 10.18]], "N": [[3.9, 3.36, 7.58], [5.14, 6.11, 9.17], [1.87, 5.49, 6.87], [0.82, 0.05, 0.6], [5.84, 5.24, 5.95], [4.18, 7.13, 4.73], [11.11, 11.64, 2.86], [11.34, 8.14, 2.52], [6.96, 2.67, 2.92], [2.32, 6.48, 11.39], [5.39, 7.28, 1.26], [9.94, 9.3, 8.18], [3.83, 2.22, 5.05], [9.79, 9.92, 4.95], [0.79, 10.86, 9.61], [0.61, 7.25, 8.78], [5.43, 5.07, 3.07], [4.7, 8.42, 10.69], [10.08, 7.16, 10.33], [9.26, 11.19, 10.0], [0.38, 8.58, 11.65], [5.3, 0.34, 3.26], [9.75, 9.86, 0.54], [11.32, 5.83, 0.79], [7.32, 8.29, 9.78]], "O": [[8.87, 5.86, 8.06], [2.63, 0.46, 3.26], [7.51, 0.61, 4.69], [0.6, 11.07, 6.43], [8.38, 5.24, 3.5], [3.32, 10.41, 5.55], [9.95, 0.91, 5.66], [0.81, 4.31, 9.77], [9.11, 3.66, 10.42], [3.13, 11.1, 10.96], [6.67, 10.64, 0.08], [3.42, 0.65, 7.45], [2.69, 8.37, 2.23], [5.86, 1.53, 6.92], [8.29, 11.21, 7.15], [7.45, 1.57, 10.79], [11.19, 6.75, 6.47], [6.83, 7.33, 4.2], [8.66, 2.1, 8.35], [3.6, 9.27, 8.28], [6.09, 10.3, 8.39], [7.17, 4.87, 0.85], [2.34, 5.71, 2.76], [6.77, 3.65, 9.2], [8.12, 3.22, 5.75], [6.01, 7.9, 6.71], [0.63, 2.76, 7.28], [8.11, 7.5, 0.95], [1.6, 8.42, 6.59], [3.98, 2.54, 2.32], [10.08, 1.27, 0.63], [1.9, 1.68, 10.35], [0.17, 2.48, 2.15], [8.0, 0.16, 2.34], [4.47, 4.39, 0.09]], "Si": [[3.96, 1.36, 3.54], [5.73, 6.93, 5.42], [1.66, 0.13, 10.79], [6.83, 1.0, 3.2], [4.22, 1.89, 6.67], [7.99, 2.69, 9.75], [11.47, 1.02, 1.56], [1.07, 6.99, 7.13]]}}, "density": {"method": "The volume that VASP's r²SCAN+rVV10 gave after the learned potential's quench.", "known_error": "It was 4% from the measured density (root mean square) in 45 oxide glasses and dense films.", "g_per_cm3": 6.93}, "thermal_conductivity": {"method": "Calculated by the harmonic theory of Allen and Feldman, in r²SCAN+rVV10 without spin, by our plane-wave PAW DFT code. That relaxed the cell's atoms again at its volume, to 0.003 eV/Å, and found its force constants by perturbation theory, at 500 eV and Γ. They were interpolated to 4×4×4 wavevectors, with the long-ranged forces of the Born charges. A mode's diffusivity sums its couplings to the others by the heat flux, and we gave that sum's delta function a Gaussian's standard deviation of 1 meV, which is four spacings of the lower half of the modes. The modes have Bose–Einstein statistics, and the structure is frozen at every temperature. Anharmonicity, the long free paths of sound waves, any electrons' heat and a film's interfaces are left out.", "known_error": "It usually reads low, and it failed its check on films. For about 55 bulk oxide glasses at room temperature, it gave a median 0.8 of the measured value, and 0.65 to 1.1 for eight in ten. About a quarter of those were measured as diffusivities, which we multiplied by our own heat capacities. For 19 oxide and nitride films the median was 0.8 too, but that range was 0.5 to 1.6, and it predicted the changes between one laboratory's films no better than assuming none. In–Zn and In–Ga–Zn oxides read 0.45 to 0.75, and no oxide of Hf or Zr could be checked. Other temperatures are nearly unchecked, and the cold values can be much lower still, as Si₃N₄'s was at 100 K.", "at_300_k_w_per_m_k": 0.518, "along_x_y_and_z_at_300_k_w_per_m_k": [0.558, 0.483, 0.512], "by_temperature_w_per_m_k": {"100 K": 0.293, "150 K": 0.375, "200 K": 0.437, "250 K": 0.483, "300 K": 0.518, "400 K": 0.562, "500 K": 0.588, "600 K": 0.604}}, "dielectric_response": {"method": "Perturbation theory in r²SCAN+rVV10 by our DFT code, on a shifted 2×2×2 mesh, with the ions' part from the harmonic modes at Γ. One soft mode can dominate that part in a cell.", "known_error": "These weren't themselves checked against measurements. In 356 oxide cells both constants were a median 2% above those of a method in VASP, whose static constant erred by about 25% against measured oxides. That one was 1.6 to 1.8 times too high for five of nine films with much La or Zr, and only 0.4 to 0.6 of the four highest measured constants, those of Nb₂O₅, SrTa₂O₆, LaLuO₃ and a bismuth borate.", "electronic_dielectric_constant": 4.41, "static_dielectric_constant": 16.6, "mean_born_charges_e": {"Ba": 2.84, "Hf": 4.22, "La": 3.81, "N": -2.81, "O": -2.41, "Si": 3.3}}, "run_times": ["r²SCAN+rVV10 relaxation, perturbation theory with a field and Allen–Feldman sums in our DFT code (102 atoms): 996 s on 16 vCPUs (AMD EPYC)."]}